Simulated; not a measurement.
{"formula": "NbB2", "space_group": "P6/mmm", "property": "relaxed structure and ground state", "method": {"name": "LDA", "program": "dft", "in_general": "The crystal is relaxed with density functional theory in a plane-wave PAW code, using LDA, the local density approximation, with spin. DFT starts from a learned potential's guess (PET-MAD or PET-OMat) where that lies near the starting structure, and from the starting structure too where the guess goes far. A few collinear magnetic orders are tried wherever a moment survives, and the relaxation keeps the starting symmetry unless such an order lowers it. All this is at 0 K, for perfectly ordered crystals, without zero-point energy, spin–orbit coupling, a Hubbard U or long-range dispersion forces.", "caveats": ["Its PAW files were made for PBE, and in tests two programs' LDA formation energies typically differed by 0.01 eV per atom, and by 0.02 in oxides."]}, "structure": {"cell": {"a": 3.075, "c": 3.274}, "sites": [["Nb", "1a", 0, 0, 0], ["B", "2d", "1/3", "2/3", 0.5]], "relaxed_in": "LDA", "starting_structure": "a calculated one from the Materials Project", "before_relaxation": {"space_group": "P6/mmm", "cell": {"a": 3.111, "c": 3.345}, "sites": [["Nb", "1a", 0, 0, 0], ["B", "2d", "1/3", "2/3", 0.5]]}}, "values": {"volume_Å3_per_atom": 8.94, "density_g_per_cm3": 7.09, "formation_energy_eV_per_atom": -0.784, "band_gap_eV": 0.0, "magnetic_order": "none"}, "notes_on_the_results": {"notes": ["Relaxed NbB₂: space group P6/mmm, 3 atoms in the primitive cell, 8.94 Å³ per atom, 7.09 g/cm³", "Neighbours: Nb has 12 B at 2.41 Å and 8 Nb (6 at 3.07 and 2 at 3.27 Å). B has 3 B at 1.78 Å and 6 Nb at 2.41 Å.", "Formation energy: −0.784 eV per atom, from bcc Nb (space group Im-3m) and α-rhombohedral B (space group R-3m).", "Magnetism: no moments. No lower state came from starting with parallel spins.", "Band gap (LDA): none, so it is a metal. The density of states at the Fermi level, averaged over about 0.1 eV, is 0.33 per eV per atom."]}, "run_times": {"this_calculation": ["LDA single point, 4 runs (3 atoms): from 2 s (448 k-points, spin-polarised) to 3 s (1,584 k-points, spin-polarised, light settings) on 4 vCPUs, summing to 10 s.", "LDA relaxation, 2 runs (3 atoms, 6 steps): 3 s (1,584 k-points) and 9 s (9,680 k-points) on 4 vCPUs (AMD EPYC).", "LDA single point with band energies (3 atoms, 2,028 k-points, bands at 540 k-points): 3 s on 4 vCPUs (AMD EPYC).", "Together these used 1.7 vCPU-minutes."]}}